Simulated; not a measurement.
{"step": "Al(C2H5)(Cp)* → Al(Cp)* + C2H5*", "abbreviations": {"Cp": "cyclopentadienyl, C5H5"}, "face": "Al₃Sc(111)", "about": "Part of a network of reactions for the thermal atomic layer deposition of Al3Sc on itself. The slab was cut from the crystal at rev-vdW-DF2's lattice (a = 4.094 Å), and is 7.3 Å thick, with its lowest 50% of atoms held and Al and Sc outermost. In rev-vdW-DF2 it had the lowest surface energy of 9 endings of 5 low-index faces that aren't polar, each in its smallest cell, at chemical potentials midway between those of the film's equilibria with its two neighbouring solids. In rev-vdW-DF2's tests of this slab with Cl, CO and an adatom, a finer k-mesh than the energies' moved an energy of adsorption by up to 0.03 eV (2.3%), a wider cell (where the site was the same) by 0.04 eV (2.8%), and more held layers by 0.11 eV (7.6%), where the percentages are of those energies' mean size.", "method": "Plane-wave PAW DFT in our DFT code. rev-vdW-DF2 made the structures and vibrations, from starts that learned potentials proposed, and r²SCAN+rVV10, optB88-vdW and RPBE are single points on those structures. optB88-vdW is close kin to rev-vdW-DF2, so their agreement shows little, and RPBE has no dispersion, so it binds large fragments too weakly. A star marks what is adsorbed. Each fragment is alone in its cell on a clean face, where a film that grows is crowded and rough. Energies are electronic, with no zero-point energy unless they say so. The slab is Al48Sc16, with its lowest 32 atoms held, in a cell of 1.16 nm² by 25 Å, with a dipole correction. Its k-mesh is 2×2 shifted for structures and 3×3 shifted for energies, which are extrapolated from a Gaussian smearing of 0.2 eV. Each energy had a search for lower electronic states. rev-vdW-DF2's also tested for a magnet, and the other methods have spin only where it found one. Wavenumbers are with the slab held still, so by the reduced mass the stretch of a bond to one of its atoms is too low, by up to about half where that atom is much the lighter. Reactants and products are each at their lowest found, and apart, from runs that aren't among those timed here. Atoms count as bonded within 1.22 times the sum of their covalent radii plus 0.1 Å, and hollows of different stacking aren't told apart.", "search": "The learned potential PET-MAD began 18 scans and 40 guesses with the bonds half made, and refined the lowest, which it also tried at 24 other places. Another learned potential climbed from 32 copies of the lowest tops. DFT tried 4 of the lowest paths, and a lower one may exist. Moves between sites and conformers are taken to be faster than the step. One calculator jumped between all these structures, which is the likely cause of any warning on its trajectory's energy.", "known_errors": ["Against 15 barriers of small molecules on Ru, Rh, Ir and NiAl, derived from measurements (three are those of functionals that match molecular beams, one of them RPBE), the mean absolute error was 0.41 eV (46% of the mean size) in rev-vdW-DF2, 0.50 (55%) in r²SCAN+rVV10, 0.35 (39%) in optB88-vdW and 0.16 (18%) in RPBE. On average rev-vdW-DF2 put the 7 from the gas 0.56 eV (77%) too low, the 5 splittings on the surface 0.29 eV (31%) too low and the 3 recombinations 0.28 eV (22%) too high. In rev-vdW-DF2, 29 differences between them of over 0.2 eV (0.87 on average) were 58% off, and 86% had the right sign. So rev-vdW-DF2 missed our pass mark (0.2 eV and 25%, with differences under 50% off and 85% right in sign). RPBE met it. Trends between faces are barely tested. No measured case had a halogen, a precursor or a large ligand, or was on Mo or a silicide.", "In all 26 whole reactions that were checked against tabulated enthalpies (of metal halides, carbonyls and RuO₄), all four methods put the way from the gaseous precursor to the film too far uphill, by a mean 1.6 to 1.9 eV a molecule (47% to 57% of the mean size). Their spread doesn't show this error, and how it's shared among the steps is unknown.", "A random 162 steps were searched again on PET-MAD alone, about three times as hard and from another seed. In rev-vdW-DF2 its top was over 0.1 eV lower (about 14% of a typical barrier) in 24, and that much higher in 11. Only 10 of the lower ones were converged saddles that lead to the products, and those were at most 0.5 eV lower.", "As a test of the program alone, VASP made r²SCAN+rVV10 single points on the same structures for 1099 steps of smaller fragments without spin. Its barriers differed from our DFT code's by a mean 0.004 eV (0.6% of their mean size), and by at most 0.03."], "outcome": "The top is a saddle that was converged on DFT's forces, with a negative curvature along its mode. DFT relaxations from its two sides gave the structures before and after it. Those could stop at 0.05 eV/Å, so either may be a shelf and no true minimum.", "top_above_the_reactants_eV": {"rev-vdW-DF2": 0.6, "r²SCAN+rVV10": 0.56, "optB88-vdW": 0.66, "RPBE": 0.6, "range": "0.10 eV, 17% of their mean size (0.10 eV without RPBE)"}, "reaction_energy_eV": {"rev-vdW-DF2": -0.08, "r²SCAN+rVV10": -0.28, "optB88-vdW": 0.02, "RPBE": -0.33, "range": "0.35 eV, 197% of their mean size (0.30 eV without RPBE)", "signs": "too near zero to tell"}, "rates": {"about": "By transition-state theory, at kT/h over the highest in free energy of the top and the two sides, with no tunnelling, diffusion or count of equivalent paths. Where two fragments meet, a constant is per site, and is to be multiplied by both coverages. The adsorbate's atoms vibrate harmonically on a rigid slab, with imaginary modes and those under 50 cm⁻¹ raised to that, which understates the entropy of what is loosely bound.", "°C": [200, 300, 400], "forward": {"rev-vdW-DF2_zero_point_change_to_the_top_eV": 0.0, "rev-vdW-DF2_prefactor_over_the_top_at_300_°C_per_s": "1.2e+12", "log10_rate_constant_per_s": {"rev-vdW-DF2": [5.7, 6.8, 7.6], "r²SCAN+rVV10": [6.1, 7.2, 7.9], "optB88-vdW": [5.1, 6.3, 7.2], "RPBE": [5.7, 6.8, 7.6], "range": [1.0, 0.9, 0.7], "range_without_RPBE": [1.0, 0.9, 0.7]}}, "backward": {"rev-vdW-DF2_zero_point_change_to_the_top_eV": -0.02, "rev-vdW-DF2_prefactor_over_the_top_at_300_°C_per_s": "2.2e+12", "log10_rate_constant_per_s": {"rev-vdW-DF2": [5.3, 6.6, 7.4], "r²SCAN+rVV10": [3.6, 5.2, 6.3], "optB88-vdW": [5.8, 7.0, 7.8], "RPBE": [2.6, 4.4, 5.6], "range": [3.2, 2.6, 2.2], "range_without_RPBE": [2.2, 1.8, 1.5]}}}, "in_rev-vdW-DF2": {"apart": {"Al(C2H5)(Cp)*": "Al to 2 Al and 1 Sc; C to 1 Sc", "Al(Cp)*": "Al to 3 Al", "C2H5*": "C to 1 Al and 1 Sc; C to 1 Sc"}, "along_the_path": {"before": {"eV_against_the_top_on_the_structures_mesh": -0.54, "parting_Al1–C2_Å": 2.02, "bonded": "Al to 3 Al; C to 1 Sc"}, "top": {"eV_against_the_top_on_the_structures_mesh": 0.0, "parting_Al1–C2_Å": 2.64, "bonded": "Al to 3 Al and 1 Sc; C to 1 Al"}, "after": {"eV_against_the_top_on_the_structures_mesh": -0.47, "parting_Al1–C2_Å": 4.87, "bonded": "Al to 2 Al and 1 Sc; C to 1 Al and 1 Sc; C to 1 Sc"}}, "at_the_top": {"bonds_to_the_slab_Å": {"Al1–Al(s)": [2.63, 2.68, 3.03], "Al1–Sc(s)": [3.09], "C2–Al(s)": [2.16]}, "own_bonds_Å": {"C2–C5": 1.53, "Al1–C9": 2.22, "Al1–C11": 2.22, "C9–C11": 1.45, "Al1–C13": 2.44, "C11–C13": 1.42, "C13–C15": 1.42, "Al1–C17": 2.45, "C9–C17": 1.42, "C15–C17": 1.42}, "bader_charge_e": -0.79, "bader_charges_e": {"Al1": 0.77, "C2": -0.68, "C5": -0.02, "C9": -0.29, "C11": -0.29, "C13": -0.13, "C15": -0.19, "C17": -0.13}, "work_function_eV": {"clean": 4.43, "with_it": 3.69}, "d_band_centre_of_the_bonded_atoms_when_clean_eV": 1.95, "largest_move_of_a_slab_atom_Å": 0.3, "wavenumbers_cm-1": "131i 46 61 66 93 110 137 142 170 185 202 227 268 336 396 477 568 584 770 787 805 831 833 847 868 894 920 974 989 999 1042 1052 1114 1121 1173 1238 1333 1340 1346 1386 1416 1417 1422 1472 2783 2884 2916 2928 2953 3037 3122 3129 3136 3145", "structure_Å": "Al1 0.00 0.00 1.92; C2 1.94 1.74 2.34; H3 3.04 1.90 2.37; H4 1.81 0.98 3.13; C5 1.23 3.04 2.70; H6 0.13 2.99 2.56; H7 1.63 3.89 2.10; H8 1.40 3.36 3.75; C9 0.03 -0.86 3.97; H10 1.02 -1.04 4.40; C11 -0.70 0.38 3.99; H12 -0.36 1.31 4.44; C13 -1.96 0.16 3.38; H14 -2.72 0.91 3.20; C15 -2.01 -1.20 2.96; H16 -2.85 -1.68 2.47; C17 -0.79 -1.83 3.34; H18 -0.52 -2.86 3.13; Sc(s) -2.05 -1.17 -0.07; Al(s) 0.89 -1.38 -0.13; Al(s) -0.80 1.46 -0.18; Al(s) 2.20 1.24 0.25"}}, "run_times": ["a search for a fragment's poses with the learned potential PET-MAD (82 atoms): 1,201 s on 16 vCPUs (AMD EPYC).", "a search for a step's saddles with the learned potential PET-MAD (82 atoms): 1,466 s on 16 vCPUs (AMD EPYC).", "rev-vdW-DF2 search for a saddle and its ends in our DFT code, with the learned potential PET-MAD choosing the steps, 2 runs (82 atoms): 471 to 999 s each on 16 vCPUs (AMD EPYC).", "rev-vdW-DF2 relaxation of a slab in our DFT code (64 atoms): 17 s on 16 vCPUs (AMD EPYC).", "rev-vdW-DF2 single point on a slab in our DFT code, with a search for lower electronic states, 3 runs (64 to 82 atoms): 14 to 243 s each on 16 vCPUs (AMD EPYC).", "r²SCAN+rVV10 single point on a slab in our DFT code, with a search for lower electronic states, 2 runs (64 to 82 atoms): 59 to 132 s each on 16 vCPUs (AMD EPYC).", "optB88-vdW single point on a slab in our DFT code, with a search for lower electronic states, 2 runs (64 to 82 atoms): 23 to 46 s each on 16 vCPUs (AMD EPYC).", "RPBE single point on a slab in our DFT code, with a search for lower electronic states, 2 runs (64 to 82 atoms): 12 to 33 s each on 16 vCPUs (AMD EPYC).", "searches for saddles and their ends with a learned potential, and not DFT (82 atoms): 33 s on one shared H100.", "rev-vdW-DF2 force constants of an adsorbate by finite differences in our DFT code, 3 runs (82 atoms): 281 to 471 s each on 16 vCPUs (AMD EPYC)."]}